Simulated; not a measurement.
{"formula": "Bi2Se3", "space_group": "R-3m", "property": "band gap's change with temperature", "method": {"name": "the non-adiabatic theory of Allen, Heine and Cardona, with r²SCAN's electrons and harmonic phonons from displaced atoms in a supercell", "program": "VASP 6.6.1, with our DFT code for the Born charges, the electronic permittivity and the expansion's effect on the gap; UPET 0.3.1 for the learned potentials; phonopy 4.13.0 to test the phonons; and our own scripts for the force constants, the longest polar waves, Fröhlich's estimate and the expansion", "known_error": "In our tests on tetrahedral group IV, III–V and II–VI semiconductors, 12 slopes near 300 K were typically 12% off measurement, mostly too gentle, and 15 zero-point shifts 40% off (most against the values in Miglio et al., arXiv:2011.12765), mostly too large in size, but other crystals may err far more: in LiH the method missed nearly all of the gap's measured fall from 0 to 300 K."}, "notes": ["The thermal expansion is by the quasi-harmonic approximation to first order, in the learned potential PET-OMAD, on a structure that the potential relaxed and DFT didn't. Its strains are put on the cell that is given, and DFT gives their effect on the gap.", "That expansion may be far off, as the learned potential that gives it has no dispersion, which layers, chains and molecules need.", "The phonons were calculated in one supercell, of 135 atoms and with one wave vector for its electrons, and interpolated to a mesh of 22×22×22, with a correction for longer polar waves.", "With Bi, spin–orbit coupling can change an edge and its shift.", "Each shift, and each change of the cell, is from the static crystal, whose atoms are at rest. A band edge's shift is positive upward in energy. The edges' wave vectors are the ground state's, and a real or warm crystal may order its valleys otherwise. Excitons, spin–orbit coupling and the phonons' anharmonicity are left out.", "The vibrations are calculated without rVV10, in the cell that was relaxed with it.", "In our tests on layered HfS₂ and MoSe₂, the gap's fall from 0 to 300 K at a fixed lattice was a fifth and a half of the measured one (PMC9502516 and PMC8978178), and the expansion made both misses larger.", "Fröhlich's binding, αħω, is what the field of the polar phonons alone would give a carrier at its band edge, and is only for comparison. Its mass is the square of the mean of √m over directions and over the edge's bands, a polar phonon's energy from the edge.", "The remaining notes are on the crystal's structure and ground state.", "Without spin–orbit coupling, the gap in r²SCAN+rVV10 of a compound of Pb, Bi or Po can be far wider than the real one, as it is in PbTe and Bi₂Te₃.", "With spin–orbit coupling a gap in r²SCAN+rVV10 is usually too narrow, so it needn't be nearer the real one than the gap without."], "caution": "Some of these results are doubtful; see the notes after them.", "values": {"slope_at_300_K_meV_per_K": null, "zero_point_shift_meV": null, "shift_at_300_K_meV": null}, "structure": {"cell": {"a": 4.144, "c": 29.347}, "sites": [["Bi", "6c", 0, 0, 0.3992], ["Se", "3a", 0, 0, 0], ["Se", "6c", 0, 0, 0.2145]], "relaxed_in": "r²SCAN+rVV10", "starting_structure": "a measured one from the Crystallography Open Database"}, "measured": ["The measured band gap is 0.2 eV, at 1.6 K, by Landau-level spectroscopy, on a film, taken here to be of the form with space group R-3m (Orlita et al., arXiv:1504.02791, 2015).", "A measured gap includes the effects of vibrations and of spin–orbit coupling, which usually narrow it, and an optical one is lower again by the exciton's binding. Where the gap is indirect, a value that isn't said to be direct or indirect may be the lowest direct gap."], "ground_state": {"method": "r²SCAN+rVV10", "program": "our DFT code", "energy_above_hull_meV_per_atom": 0, "band_gap_eV": 0.62, "band_gap_with_spin_orbit_eV": 0.0, "magnetic_order": "none"}, "notes_on_the_results": {"notes": ["No value is given.", "In r²SCAN a phonon branch is imaginary or nearly so between the wave vectors that were calculated.", "Either the crystal is close to a distortion or the interpolation fails, and harmonic averages can't be trusted.", "The run's numbers follow all the same, and may be far off.", "At a fixed lattice, zero-point motion moves the valence edge (at Γ) by +14 meV and the conduction edge (at Γ) by −15, and so the gap by −29.", "At 300 K these are +19, −42 and −61 meV.", "For comparison, the long-range field of polar phonons alone would bind a hole by 12 meV (α = 0.66, with ⟨√m⟩² = 0.31 electron masses), and an electron by 9 meV (α = 0.49, with ⟨√m⟩² = 0.17 electron masses).", "That is Fröhlich's αħω, with ε∞ = 15.8, ε₀ = 57.4 and a mean polar phonon of 19 meV.", "The phonons' mean energy is 13 meV.", "The atoms' root mean square displacements along one axis at 0 and 300 K are, in pm: Se 4.6 and 12.5; Bi 3.8 and 13.2.", "The expansion changes the volume by +0.26% at 0 K and +1.11% at 300 K, by which temperature it has changed a by +0.82% and c by −0.54%.", "That would move the gap by −9 meV at 0 K and −37 meV at 300 K, with a slope of −0.125 meV/K.", "At a fixed lattice, the gap changes by −0.138 meV/K near 300 K.", "With that expansion, which is itself unsure, the gap's shifts at 0 and 300 K would be −38 and −98 meV, with a slope of −0.262 meV/K.", "None of these shifts is settled.", "Halving that mesh moves the shifts at 0 and 300 K by 10 and 4 meV, and the slope by 0.02 meV/K.", "Some phonons come out imaginary or next to zero from the interpolation, and the imaginary ones are left out.", "In VASP's runs for the vibrations, the gap between the wave vectors of the ground state's edges is 0.64 eV before any shift.", "The modes that slide and bend the layers are therefore rough, and so is the slope, which they feed."]}, "run_times": {"this_property": ["Our DFT code, r²SCAN single point (5 atoms, 338 k-points): 9 s on 4 vCPUs (Intel Xeon).", "Our DFT code, r²SCAN DFPT permittivity and Born charges with their ground state (5 atoms, 338 k-points, 3,136-point k-mesh for the field's response in a reduced basis): 23 min on 16 vCPUs (Intel Xeon).", "The learned potential PET-OMAD, relaxation, and quasi-harmonic phonons in supercells (5-atom unit cell): 63 s on 4 vCPUs (AMD EPYC).", "Our DFT code, r²SCAN+rVV10 single point, 4 runs (5 atoms, 338 k-points): 8 to 22 s each on 4 vCPUs, summing to 49 s.", "Our DFT code, r²SCAN+rVV10 single point with band energies, 4 runs (5 atoms, 200 k-points, bands at 34 k-points): 7 to 21 s each on 4 vCPUs, summing to 42 s."]}}